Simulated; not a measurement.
{"formula": "AgInSe2", "space_group": "I-42d", "property": "relaxed structure and ground state", "method": {"name": "optB86b-vdW", "program": "VASP 6.6.1", "in_general": "The crystal is relaxed with density functional theory in VASP, a plane-wave PAW code, using optB86b-vdW, a nonlocal van der Waals functional, with spin. DFT starts from a learned potential's guess (PET-MAD or PET-OMat) where that lies near the starting structure, and from the starting structure too where the guess goes far. A few collinear magnetic orders are tried wherever a moment survives, and the relaxation keeps the starting symmetry unless such an order lowers it. All this is at 0 K, for perfectly ordered crystals, without zero-point energy, spin–orbit coupling or a Hubbard U. VASP gives the energies, forces and stresses, and our own optimiser moves the atoms and the cell, with the stress corrected for the finite cutoff."}, "values": {"volume_Å3_per_atom": 28.15, "density_g_per_cm3": 5.61, "formation_energy_eV_per_atom": -0.352, "band_gap_eV": 0.0, "magnetic_order": "none"}, "structure": {"cell": {"a": 6.149, "c": 11.909}, "sites": [["Ag", "4a", 0, 0, 0], ["In", "4b", 0, 0, 0.5], ["Se", "8d", 0.2518, 0.25, 0.125]], "relaxed_in": "optB86b-vdW", "starting_structure": "a measured one from the Crystallography Open Database", "before_relaxation": {"space_group": "I-42d", "cell": {"a": 6.104, "c": 11.712}, "sites": [["Ag", "4a", 0, 0, 0], ["In", "4b", 0, 0, 0.5], ["Se", "8d", 0.2585, 0.25, 0.125]]}}, "measured": ["Measured at an unlisted temperature: a = 6.104 Å and c = 11.712 Å (Japanese Journal of Applied Physics 19, 85, 1980; COD 1509409). The relaxed volume is 3.2% larger. In the measured cell, the relaxed fractional coordinates put every atom within 0.05 Å of its measured place."], "notes_on_the_results": {"notes": ["Relaxed AgInSe₂: space group I-42d, 8 atoms in the primitive cell, 28.15 Å³ per atom, 5.61 g/cm³", "Neighbours: Ag has 4 Se at 2.64 Å [AgSe₄ tetrahedron]. In has 4 Se at 2.63 Å [InSe₄ tetrahedron]. Se has 2 In at 2.63 Å and 2 Ag at 2.64 Å.", "Formation energy: −0.352 eV per atom, from fcc Ag (space group Fm-3m), tetragonal In (space group I4/mmm) and trigonal Se (space group P3_121).", "Magnetism: no moments survive from a start with parallel spins.", "Band gap (optB86b-vdW): none, or under 0.05 eV, as the valence and conduction bands touch or nearly do. They are at most 0.01 eV apart, and the search goes no further. The density of states at the Fermi level, averaged over about 0.1 eV, is under 0.02 per eV per atom."]}, "run_times": {"this_calculation": ["VASP, optB86b-vdW single point, 3 runs (8 atoms): from 65 s (5×5×5 k-mesh) to 3.1 min (128 k-points) on 16 vCPUs, summing to 5.3 min.", "The learned potential PET-OMat, finite-difference Hessian to precondition DFT's relaxation (8 atoms): 9 s on 4 vCPUs (AMD EPYC).", "VASP, optB86b-vdW relaxation (8 atoms, 75 k-points, 3 steps): 2.5 min on 16 vCPUs (AMD EPYC).", "VASP, optB86b-vdW single point with band energies (8 atoms, 5×5×5 k-mesh, bands at 286 k-points): 7.1 min on 16 vCPUs (Intel Xeon).", "Together these used 4.0 vCPU-hours."]}}